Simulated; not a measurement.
{"formula": "MgTi2O2(PO4)2", "space_group": "P2_1/c", "property": "point defect", "of": {"defect": "Al on Mg's site"}, "method": {"name": "r²SCAN supercell at one k-point, searched from several starting structures in PBEsol, corrected for its size, and set against HSE06's band edges", "program": "VASP 6.6.1, with our DFT code for the band edges and the permittivity, and pydefect 0.10.1 for the correction", "known_error": "Twenty donors' levels were 0.15 eV from measured ones on average, but the seven deeper than 0.1 eV were 0.4 off and the worst 1.4; formation energies were 0.5 eV off for Schottky and Frenkel pairs, nearly all in halides, and a like calculation of neutral oxygen vacancies was 0.8 eV off."}, "notes": ["Charges from +1 to −1 were calculated, in a supercell of 90 atoms whose images lie 10.4 Å apart. There, at one mean-value k-point, away from Γ, VASP relaxed ten defect structures with PBEsol, and then, with r²SCAN, the best at each charge that the defect held. A relaxation stops, often at its first step in the second functional, once it is predicted to gain under 4 meV more in the first or 8 meV in the second, and that gain is counted. One that runs out of steps may have up to 50 meV left. The size correction (after Kumagai and Oba) uses a static permittivity of 8.9 to 14.2 by axis.", "Only the nearest neighbours are listed, so longer bonds may be left out. In such a compound of Ti, HSE06's gap may be too wide as well as too narrow, and the levels' depths err with it. The edges' error also passes into the formation energies of charged states, and of those with a shallow or localised carrier.", "The remaining notes are on the crystal's structure and ground state.", "In a wide-gap oxide of Ti, V, Nb, Ta, Mo or W, the gap in r²SCAN is typically 0 to 15% below the measured edge of absorption, by our tests."], "caution": "Some of these results are doubtful; see the notes after them.", "structure": {"cell": {"a": 7.36, "b": 7.404, "c": 7.323, "beta": 119.47}, "sites": [["Mg", "2a", 0, 0, 0], ["Ti", "4e", 0.2665, 0.2225, 0.793], ["P", "4e", 0.2444, 0.6216, 0.9947], ["O", "4e", 0.0593, 0.7481, 0.4134], ["O", "4e", 0.2139, 0.0034, 0.3136], ["O", "4e", 0.2313, 0.1607, 1.0015], ["O", "4e", 0.2592, 0.5083, 0.1768], ["O", "4e", 0.443, 0.7336, 0.0716]], "relaxed_in": "r²SCAN", "starting_structure": "a calculated one from the Materials Project"}, "values": {"host_band_gap_eV": 5.07, "stable_charges": [1, 0], "further_charges_may_be_stable": true, "transition_levels": [{"charges": "+1/0", "above_valence_band_eV": 3.86, "below_conduction_band_eV": 1.21, "kind": "electron localised at the defect"}], "formation_energy_with_fermi_level_at_valence_band_top_eV": {"+1": -3.47, "0": 0.39}, "formation_energy_with_fermi_level_in_mid_gap_eV": -0.93, "growth_for_these_energies": {"favours_the_defect": "most", "chemical_potentials_from_elements_at_0_K_eV": {"Al": -3.54, "Mg": -3.53}, "in_equilibrium_with": ["elemental P", "solid TiO₂ from the Materials Project", "solid AlPO₄ from the Materials Project", "solid Ti₂O(PO₄)₂ (structure by analogy)"]}, "unpaired_electrons": {"+1": 0, "0": 1}, "capture_of_a_carrier": {"charge_before": 0, "captures": "hole", "zero_phonon_line_eV": 3.86, "relaxation_energy_eV": 0.92, "mean_phonon_energy_meV": 104, "huang_rhys_factor": 8.8, "classical_barrier_to_nonradiative_capture_eV": 2.36, "emission_peak_if_radiative_eV": 2.94, "emission_width_at_300_K_eV": 0.74}}, "ground_state": {"method": "r²SCAN", "program": "our DFT code", "energy_above_hull_meV_per_atom": 0, "magnetic_order": "none"}, "notes_on_the_results": {"notes": ["Aligned by the mean electrostatic potential, HSE06's valence-band top lies 0.77 eV below r²SCAN's, and its conduction-band bottom 0.62 eV above r²SCAN's, whose gap is 3.67 eV with the supercell's settings. Unless it is said below, a deep level stays put while those edges move, so its depth changes by that edge's shift.", "At the level (+1/0) the electron is localised on a single Ti (one with 6 O neighbours). Its energy is taken from the orbital that it fills, in the distorted cell with that orbital empty, since r²SCAN would spread it out, and moves with the conduction-band bottom from r²SCAN to HSE06. It isn't known whether the defect can turn negative, since no starting structure put a second electron into the first one's distortion.", "At a charge of +1, it has 6 O at 1.88 to 1.96 Å, where Mg had 6 O at 2.06 Å. At a charge of 0 the defect has the localised electron. 88% of its orbital is on one Ti. The Ti's 6 bonds to O, of 1.81 to 2.12 Å, lengthen by between 0.03 and 0.11 Å.", "At a charge of 0 the defect can capture a hole from the valence-band top, which frees 3.86 eV. The atoms then move, by 1.4 amu^½ Å in mass-weighted distance, and give 0.92 eV to phonons, so the emission peaks at 2.94 eV. Of that relaxation, 0.33 eV is the correction for the cell's size, mostly for the ions' polarisation beyond it. The motion and its forces are only those within the cell. By the forces that set off that motion, the phonons' mean energy is 104 meV, and so the Huang–Rhys factor is 8.8. That makes the band 0.73 eV wide at half its height in the cold, and 0.74 eV at 300 K. The two states' parabolas cross 2.4 eV up, which is the classical barrier to capture without light. Any error in HSE06's gap passes into these energies. Stiff modes rule the phonons' mean energy, so the Huang–Rhys factor is a lower bound. The hole is taken from its band's edge, though by this method it first traps itself in this crystal, by 0.94 eV, which would lower the zero-phonon line by as much. In our tests in GaN, this method's emission peaks were 0.15 to 0.9 eV too low.", "At a charge of −1 the extra electrons spread widely from each of the search's usual starting structures that settled in PBEsol, whose conduction band lies too low. So four distorted starting structures were relaxed again at a k-point where that band lies 0.08 eV higher. None gave a settled structure with those electrons localised in the gap. A DX centre isn't ruled out.", "By this method an electron also traps itself in the perfect crystal, by 0.78 eV, so no more than the rest of its depth binds it to the defect.", "O₂ is taken as no richer than at 1000 K and 1 bar, and all else is at 0 K. With the Fermi level less than 3.47 eV above the valence-band top its energy is below zero, so it would form until it had pushed the Fermi level back."]}, "run_times": {"this_property": ["Our DFT code, r²SCAN single point (30 atoms, 36 k-points): 15 s on 4 vCPUs (AMD EPYC).", "Our DFT code, HSE06 single point with band energies (30 atoms, 20 k-points, bands at 3 k-points): 1.8 min on 16 vCPUs (AMD EPYC).", "Our DFT code, r²SCAN single point with band energies (30 atoms, 64 k-points, bands at 4 k-points): 7 s on 16 vCPUs (AMD EPYC).", "Our DFT code, r²SCAN DFPT Γ-point phonons, permittivity and Born charges with their ground state (30 atoms, 36 k-points, further k-points of its own for the field's response): 82 s on 16 vCPUs (AMD EPYC).", "pydefect, finite-size charge corrections, 14 runs: 2 to 3 s each on 4 vCPUs (AMD EPYC), summing to 32 s.", "Its runs, timed or not, include those on the perfect crystal, and any on an element, but not those behind its hull of competing phases."]}}